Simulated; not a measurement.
{"formula": "BaSr2MgSi2O8", "space_group": "P-3m1", "property": "vacancy", "of": {"defect": "Sr vacancy", "charge": 0}, "method": {"name": "r²SCAN supercell, relaxed in a fixed cell", "program": "dft", "known_error": "In 25 pure metals the vacancy's energy was 0.3 eV from the measured one on average and up to 1.1 eV off, and five vacancies other than O's in compounds with a gap were 0.2 to 1.1 eV too low; no alloy or metallic compound was checked, and of magnetic compounds only two oxides, whose O vacancies were 0.3 and 0.9 eV too high."}, "notes": ["It is in a supercell of 112 atoms that repeats every 11.0 Å.", "In the compound the chemical potential of Sr is at most its element's, and wherever it is lower, the vacancy costs less by as much.", "Only the neutral defect was calculated, though in a crystal with a gap a charged one may cost less.", "The remaining notes are on the crystal's structure and ground state.", "The gap in r²SCAN is typically 20 to 30% too narrow, by our tests."], "caution": "Some of these results are doubtful; see the notes after them.", "structure": {"cell": {"a": 5.495, "c": 7.02}, "sites": [["Ba", "1a", 0, 0, 0], ["Sr", "2d", "1/3", "2/3", 0.3381], ["Mg", "1b", 0, 0, 0.5], ["Si", "2d", "1/3", "2/3", 0.7706], ["O", "2d", "1/3", "2/3", 0.9988], ["O", "6i", 0.1751, 0.8249, 0.6771]], "relaxed_in": "r²SCAN", "starting_structure": "a calculated one from the Materials Project"}, "values": {"formation_energy_with_its_atom_put_in_its_element_eV": 9.62, "the_same_with_no_atom_moved_eV": 10.63, "element_as": "fcc Sr (space group Fm-3m, ferromagnetic in r²SCAN, unlike the real metal; the moments lower that metal by about 8 meV per Sr atom)", "change_of_net_moment_muB": 1.9}, "ground_state": {"method": "r²SCAN", "program": "dft", "energy_above_hull_meV_per_atom": 0, "magnetic_order": "none"}, "notes_on_the_results": {"notes": ["Relaxing moves the nearest atoms: 10 O by 0.10 Å outwards on average. The only distance that shortens by 0.4 Å or more, to under 3.6 Å, is O–O, from 3.17 to 2.51 Å.", "The crystal's gap in r²SCAN is 5.76 eV, and the vacancy leaves 1.0 empty states in it, about 0.6 eV above the valence band, and 1.0 holes in the valence band or near it.", "Many real oxides, nitrides and halides trap a hole on one or two anions beside a cation's vacancy, and a functional without exact exchange tends to spread it. So such a vacancy's empty levels may lie much deeper in the gap, and nothing here shows that it is a shallow acceptor.", "A learned potential (PET-OMat) gave DFT its first guess, and found no other low minimum by pushing the atoms around this vacancy. Four further starting structures for DFT had a new bond between two of the vacancy's anions. One of those gave the lowest form, though those anions moved apart again. Also relaxed: the same site from a starting structure with bonded anions, 0.04 eV higher (its largest move is O's 0.27 Å); the same site from its first guess, 0.12 eV higher (its largest move is O's 0.16 Å); the same site from a starting structure with bonded anions, 2.24 eV higher (its largest move is O's 0.59 Å and its shortest new contact is O–O at 1.58 Å)."]}, "run_times": {"this_property": ["The learned potential PET-OMat, relaxations of a supercell with a vacancy (111 atoms, 1 defect position): 87 s on 16 vCPUs (Intel Xeon).", "r²SCAN relaxation in a fixed cell, 10 runs (9 k-points): from 58 s (111 atoms, 5 steps) to 6.2 min (111 atoms, spin-polarised, 15 steps) on 16 vCPUs (AMD EPYC), summing to 28 min.", "r²SCAN single point, 24 runs (111 atoms, spin-polarised): from 60 s (9 k-points) to 5.4 min (18 k-points) on 16 vCPUs (AMD EPYC), summing to 53 min.", "r²SCAN single point, 2 runs (14 atoms): 6 s (72 k-points) and 13 s (144 k-points) on 4 vCPUs (AMD EPYC).", "Together these used 22 vCPU-hours.", "Its runs, timed or not, include those on the perfect crystal, but not any shared ones behind its element's energy."]}}